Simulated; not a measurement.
{"formula": "Cu2HgGeS4", "space_group": "Pmn2_1", "property": "vacancy", "of": {"defect": "Cu vacancy", "charge": 0}, "method": {"name": "r²SCAN supercell, relaxed in a fixed cell", "program": "dft", "known_error": "In 25 pure metals the vacancy's energy was 0.3 eV from the measured one on average and up to 1.1 eV off, and five vacancies other than O's in compounds with a gap were 0.2 to 1.1 eV too low; no alloy or metallic compound was checked, and of magnetic compounds only two oxides, whose O vacancies were 0.3 and 0.9 eV too high."}, "notes": ["It is in a supercell of 64 atoms that repeats every 11.9 Å.", "In the compound the chemical potential of Cu is at most its element's, and wherever it is lower, the vacancy costs less by as much.", "This functional tends to spread holes that may really be localised, with a distortion and a deep level, and no starting structure was made to localise a single one.", "Only the neutral defect was calculated, though in a crystal with a gap a charged one may cost less.", "The values leave out spin–orbit coupling.", "The remaining notes are on the crystal's structure and ground state.", "r²SCAN puts Cu's and Ag's filled d levels too high, so such a compound's gap is typically 0.6 to 1.1 eV too narrow, and can close."], "caution": "Some of these results are doubtful; see the notes after them.", "structure": {"cell": {"a": 7.704, "b": 6.544, "c": 6.316}, "sites": [["Cu", "4b", 0.2495, 0.1698, 0], ["Hg", "2a", 0, 0.3448, 0.4947], ["Ge", "2a", 0, 0.6776, 0.0033], ["S", "2a", 0, 0.3432, 0.091], ["S", "2a", 0, 0.7088, 0.6479], ["S", "4b", 0.2297, 0.8446, 0.1382]], "relaxed_in": "r²SCAN", "starting_structure": "a calculated one from the Materials Project"}, "values": {"formation_energy_with_its_atom_put_in_its_element_eV": 0.54, "the_same_with_no_atom_moved_eV": 0.72, "element_as": "fcc Cu (space group Fm-3m)", "change_of_net_moment_muB": null}, "ground_state": {"method": "r²SCAN", "program": "dft", "energy_above_hull_meV_per_atom": 1, "magnetic_order": "none"}, "notes_on_the_results": {"notes": ["Relaxing moves the nearest atoms: 4 S by 0.04 Å inwards on average.", "It has no moment in this cell, where both spins share an odd number of electrons equally, though a lone vacancy would have at least one unpaired. The crystal's gap in r²SCAN is 0.36 eV, and the vacancy leaves 1.0 holes in the valence band or near it. Electrons or holes crowd the band of so small a cell, and an estimate of that, 0.15 eV, has been taken off the energy. Even so, the vacancy's energy can lie 0.5 eV from a lone one's.", "A learned potential (PET-OMat) gave DFT its first guess, and found no other low minimum by pushing the atoms around this vacancy. Four further starting structures for DFT had a new bond between two of the vacancy's anions. Those gave no clearly lower form."]}, "run_times": {"this_property": ["The learned potential PET-OMat, relaxations of a supercell with a vacancy (63 atoms, 1 defect position): 33 s on 16 vCPUs (AMD EPYC).", "r²SCAN relaxation in a fixed cell, 6 runs (2×2×2 k-mesh): from 41 s (63 atoms, 4 steps) to 74 s (63 atoms, 8 steps) on 16 vCPUs (AMD EPYC), summing to 6.2 min.", "r²SCAN single point, 12 runs (63 atoms): from 31 s (2×2×2 k-mesh) to 1.9 min (32 k-points) on 16 vCPUs (AMD EPYC), summing to 12 min.", "r²SCAN single point (16 atoms, 32 k-points): 14 s on 4 vCPUs (AMD EPYC).", "Together these used 5.1 vCPU-hours.", "Its runs, timed or not, include those on the perfect crystal, but not any shared ones behind its element's energy."]}}